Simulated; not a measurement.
{"formula": "Y4Ru3Au", "space_group": "P4/mmm", "property": "vacancy", "of": {"defect": "Y vacancy", "site": ["Y", "2g", 0, 0, 0.3621], "ends_as": "Ru on Y's site beside a vacancy of Ru", "charge": 0}, "method": {"name": "r²SCAN supercell, relaxed in a fixed cell", "program": "dft", "known_error": "In 25 pure metals the vacancy's energy was 0.3 eV from the measured one on average and up to 1.1 eV off; no alloy or metallic compound was checked, and of magnetic compounds only two oxides, whose O vacancies were 0.3 and 0.9 eV too high."}, "notes": ["It is in a supercell of 64 atoms that repeats every 9.7 Å.", "In the compound the chemical potential of Y is at most its element's, and wherever it is lower, the vacancy costs less by as much.", "An element's sites are numbered in the order in which the structure lists them.", "The values leave out spin–orbit coupling."], "caution": "Some of these results are doubtful; see the notes after them.", "structure": {"cell": {"a": 3.438, "c": 13.788}, "sites": [["Y", "2g", 0, 0, 0.1209], ["Y", "2g", 0, 0, 0.3621], ["Ru", "1c", 0.5, 0.5, 0], ["Ru", "2h", 0.5, 0.5, 0.248], ["Au", "1d", 0.5, 0.5, 0.5]], "relaxed_in": "r²SCAN", "starting_structure": "a guess, made by putting other elements into another crystal's structure, and relaxing or resizing it with learned potentials"}, "values": {"formation_energy_with_its_atom_put_in_its_element_eV": 3.3, "the_same_with_no_atom_moved_eV": 3.91, "element_as": "hcp Y (space group P6_3/mmc, ferromagnetic in r²SCAN, unlike the real metal; the moments lower that metal by about 40 meV per Y atom)", "change_of_net_moment_muB": null}, "ground_state": {"method": "r²SCAN", "program": "dft", "energy_above_hull_meV_per_atom": 5, "magnetic_order": "none"}, "notes_on_the_results": {"notes": ["Of the sites that DFT relaxed, the cheapest is Y2.", "Relaxing moves the nearest atoms: 4 Ru by 0.12 to 2.71 Å inwards; 4 Au by 0.03 to 0.13 Å inwards; 5 Y by 0.04 to 0.16 Å inwards. One Ru atom moves into the empty site and leaves its own, so the defect is an antisite beside a vacancy of Ru. The distances that shorten by 0.4 Å or more, to under 3.6 Å, are 1 Ru–Ru from 4.86 to 2.60 Å, 2 Ru–Ru from 3.44 to 2.62 Å, 2 Ru–Y from 5.66 to 3.33 Å, 1 Au–Ru from 5.98 to 2.98 Å and 2 Au–Ru from 4.89 to 3.08 Å.", "A learned potential (PET-OMat) gave DFT its first guess. It also pushed the atoms around this vacancy to look for other minima, and the lowest that it reached in that way led DFT to the form that counts. Such a search can miss a still lower one. Also relaxed: Y2 from its first guess, 0.20 eV higher (its largest move is Y's 0.20 Å). That comparison is only on the relaxation's coarser k-points. A further site was relaxed only with that potential, which can't rule out Y1.", "It came out with a moment of 2.0 μB, which isn't settled, since r²SCAN gives false moments to some non-magnetic metals."]}, "run_times": {"this_property": ["The learned potential PET-OMat, relaxations of a supercell with a vacancy (63 atoms, 2 defect positions): 21 s on 16 vCPUs (Intel Xeon).", "r²SCAN relaxation in a fixed cell, 4 runs (18 k-points): from 48 s (63 atoms, 4 steps) to 2.0 min (63 atoms, spin-polarised, 6 steps) on 16 vCPUs, summing to 5.1 min.", "r²SCAN single point, 6 runs (63 atoms, spin-polarised): from 48 s (18 k-points) to 19 min (108 k-points) on 16 vCPUs, summing to 28 min.", "r²SCAN single point, 2 runs (8 atoms): 9 s (144 k-points) and 23 s (864 k-points) on 4 vCPUs (Intel Xeon).", "Together these used 9.0 vCPU-hours.", "Its runs, timed or not, include those on the perfect crystal, but not any shared ones behind its element's energy."]}}